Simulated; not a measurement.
{"formula": "InWO4", "space_group": "Cmmm", "property": "surface energy and band edges", "of": {"face": "(1 3 0)", "terminations": ["O, with In at 0.10 Å and O at 0.56 Å beneath it as cut", "O, with O at 0.56 Å beneath it as cut"]}, "method": {"name": "r²SCAN+U (U = 3 eV on W) on a slab", "program": "dft"}, "notes": ["Those differ slightly, which adds to the error of any difference between the runs, and can by itself fail a check.", "The cut isn't flat, but goes round some atoms.", "The cut breaks 14.7 In–O (2.15 Å) bonds per nm², for the two new faces together.", "The slab's two sides differ, so its energy and stress are their means, and any pair of numbers is in the order of the terminations.", "With a U, the d or f electrons at a face may have several states, and no other was sought.", "The slab is bare and stoichiometric. A learned potential (PET-OMat) chose its cut.", "The values leave out spin–orbit coupling.", "The remaining notes are on the crystal's structure and ground state.", "The gap in r²SCAN+U may be too narrow, but a U on Mo or W can also open a gap in a crystal that is really a metal.", "The magnetic orders were compared without spin–orbit coupling, which is strong on W, and can change which is lowest.", "r²SCAN+U can choose the wrong magnetic order, or give one to a crystal that really has none.", "A U can give moments to a compound with one d electron that really has none, as it does the metal SrVO₃, and VO₂, whose ions really pair."], "caution": "Some of these results are doubtful; see the notes after them.", "structure": {"cell": {"a": 6.641, "b": 6.765, "c": 3.235}, "sites": [["In", "2a", 0, 0, 0], ["W", "2c", 0.5, 0, 0.5], ["O", "4h", 0.2141, 0, 0.5], ["O", "4i", 0, 0.318, 0]], "relaxed_in": "r²SCAN+U (U = 3 eV on W)", "starting_structure": "a calculated one, made by putting other elements into a structure from the Materials Project or the Crystallography Open Database and relaxing it with the learned potential PET-OMat", "slab": {"atoms": 96, "thickness_A": 17.1, "surface_cell": {"a": 6.47, "b": 10.52, "gamma": 90.0}}}, "values": {"mean_surface_energy_J_per_m2": null, "ionisation_energy_eV": null, "electron_affinity_eV": null}, "ground_state": {"method": "r²SCAN+U", "program": "dft", "energy_above_hull_meV_per_atom": 0, "magnetic_order": "ferromagnetic", "kind_of_order_is_decided_in_this_method": false}, "notes_on_the_results": {"notes": ["As cut, the slab has an electric field inside, from a polar cut or from charge that passes between its sides, and it wasn't relaxed. Another termination of this face needn't have one. Such a field tilts a slab's levels, and makes its energy depend on its thickness. So its figures are unreliable, and none is given as a value.", "The remaining notes are on the crystal's structure and ground state.", "The magnetic order is undecided, since the lowest states are too close to rank with confidence.", "The gap depends on the order: in r²SCAN+U and on the same k-points, another state, with opposed spins and no net moment, has a gap that is 0.12 eV wider.", "A U works against bonds between atoms of Mo or W, and favours moments in their place: in our tests with r²SCAN, it removed the pairs of MoO₂'s measured structure, and took the real La₂Mo₂O₇ from 9 to 67 meV per atom above the hull. Here such atoms have moments and lie near enough to bond, so those moments, the structure and any gap may be false, and the crystal may seem more stable than it is."], "on_the_method": {"known_error": "None applies, since it gives no value."}}, "run_times": {"this_property": ["The learned potential PET-OMat, first guess at the structure, which DFT may not use (6 atoms): 9 s on 4 vCPUs (AMD EPYC).", "The learned potential PET-OMat, screening and relaxations of candidate slabs, 4 runs (at most 96 atoms): from 44 s (1 face) to 7.0 min (13 faces) on 16 vCPUs, summing to 12 min.", "r²SCAN+U relaxation in a fixed cell, 9 runs (spin-polarised): from 13 s (6 atoms, 224 k-points, 5 steps) to 2.4 min (72 atoms, 8 k-points, cell with vacuum, 9 steps) on 16 vCPUs (AMD EPYC), summing to 9.2 min.", "r²SCAN+U single point, 5 runs (spin-polarised): from 10 s (6 atoms, 224 k-points) to 34 s (24 atoms, 8 k-points, cell with vacuum) on 4 vCPUs (AMD EPYC), summing to 83 s.", "r²SCAN+U single point, 10 runs (spin-polarised): from 15 s (24 atoms, 9 k-points, cell with vacuum) to 9.3 min (96 atoms, 8 k-points, cell with vacuum) on 16 vCPUs (AMD EPYC), summing to 17 min.", "r²SCAN+U single point (96 atoms, 54 k-points, spin-polarised, cell with vacuum): 14 min on 32 vCPUs (AMD EPYC).", "r²SCAN+U single point with band energies, 3 runs (spin-polarised, cell with vacuum): from 1.9 min (36 atoms, 28 k-points, bands at 38 k-points) to 3.0 min (72 atoms, 10 k-points, bands at 22 k-points) on 16 vCPUs (AMD EPYC), summing to 7.0 min.", "r²SCAN+U single point with band energies (6 atoms, 147 k-points, bands at 1 k-point, spin-polarised): 8 s on 4 vCPUs (AMD EPYC).", "HSE06 single point with band energies (6 atoms, 147 k-points, bands at 5 k-points, spin-polarised): 17 s on 16 vCPUs (AMD EPYC).", "PBEsol+U single point, 2 runs (6 atoms, 45 k-points, spin-polarised): 5 s each on 4 vCPUs (AMD EPYC).", "PBEsol+U search for the lowest filling of the orbitals (6 atoms, 45 k-points, spin-polarised, light settings): 8 s on 4 vCPUs (AMD EPYC).", "HSE06 single point with band energies (6 atoms, 147 k-points, bands at 5 k-points, spin-polarised): 78 s on 16 vCPUs (AMD EPYC).", "HSE06 single point, 3 runs (spin-polarised, cell with vacuum): from 12 min (24 atoms, 9 k-points) to 34 min (48 atoms, 6 k-points) on 16 vCPUs (AMD EPYC), summing to 61 min.", "Together these used 36 vCPU-hours.", "These runs were for 4 cuts of its faces together."]}}